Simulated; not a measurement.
{"formula": "Ti2AuAl", "space_group": "P4/mmm", "property": "relaxed structure and formation energy", "method": {"name": "r²SCAN", "program": "our DFT code", "known_error": "On alloys and other crystals with few anions or none in our tests, it missed measured formation enthalpies by 0.05 eV per atom and volumes by 1.5% on average. Its competing phases and elements may have used any of our builds. Put on one zero, their energies agreed within 0.13 meV per atom in nine of ten, but about one magnetic run in fifty ended in another state."}, "notes": ["A learned potential took the relaxation's first steps, and DFT finished it. No distortion of lower symmetry was looked for, except any that an order of spins or orbitals brings, so the crystal may be unstable against one.", "The values with spin–orbit coupling rest on a further run, with no atom moved and the spins started along c. All the others leave it out. In our tests on six compounds, our DFT code and VASP differed by 0.01 eV per atom on average in the coupling's effect on the formation energy.", "The hull is built from a list of measured and predicted phases of these elements, in the same method. Most of those were relaxed by a learned potential and then loosely by DFT, which in a few left the potential's cell as it was.", "In our tests the cohesive energies of 22 transition metals missed by 0.4 eV per atom on average, and a compound carries its elements' errors in proportion.", "The states at the Fermi level are averaged over about 0.1 eV.", "The formation energy is relative to ω-Ti (lower in r²SCAN than its usual form), fcc Au and fcc Al.", "r²SCAN can give a metal moments that are too large, or that the real one lacks, and can choose the wrong order."], "structure": {"cell": {"a": 2.88, "c": 7.985}, "sites": [["Ti", "2g", 0, 0, 0.2518], ["Au", "1c", 0.5, 0.5, 0], ["Al", "1d", 0.5, 0.5, 0.5]], "relaxed_in": "r²SCAN", "before_relaxation": {"source": "a calculated one from the Alexandria database", "space_group": "P4/mmm", "cell": {"a": 2.907, "c": 7.864}, "sites": [["Ti", "2g", 0, 0, 0.2541], ["Au", "1c", 0.5, 0.5, 0], ["Al", "1d", 0.5, 0.5, 0.5]]}}, "values": {"formation_energy_eV_per_atom": -0.447, "energy_above_hull_meV_per_atom": 71, "cohesive_energy_eV_per_atom": 4.54, "band_gap_eV": 0.0, "states_at_fermi_level_per_eV_per_atom": 0.55, "unenhanced_sommerfeld_coefficient_mJ_per_K2_per_mol_of_atoms": 1.3, "density_g_per_cm3": 8.02, "volume_Å3_per_atom": 16.56, "magnetic_order": "antiferromagnetic", "kind_of_order_is_decided_in_this_method": true, "net_moment_μB_per_formula_unit": 0.0, "formation_energy_with_spin_orbit_eV_per_atom": -0.466, "band_gap_with_spin_orbit_eV": 0.0, "states_at_fermi_level_with_spin_orbit_per_eV_per_atom": 0.56, "dimensions_of_bonding": 3, "is_polar": false, "nearest_neighbours_Å": {"Ti–Al": 2.84, "Ti–Au": 2.86}, "neighbours": {"Ti": "4 Al at 2.84 Å, 4 Au at 2.86 Å and 4 Ti at 2.88 Å [cuboctahedron]", "Au": "8 Ti at 2.86 Å and 4 Au at 2.88 Å [cuboctahedron]", "Al": "8 Ti at 2.84 Å and 4 Al at 2.88 Å [cuboctahedron]"}, "shortest_distances_of_other_pairs_Å": {"Au–Al": 3.99}, "lowest_mixture_of_other_formulas": [{"formula": "Ti3AuAl2", "space_group": "Cmmm", "share_of_atoms": 0.75, "formation_energy_eV_per_atom": -0.501, "structure_is_from": "OQMD"}, {"formula": "TiAu", "space_group": "Pmma", "share_of_atoms": 0.25, "formation_energy_eV_per_atom": -0.478, "structure_is_from": "the Materials Project"}], "energy_above_that_mixture_meV_per_atom": 47}, "notes_on_the_results": {"notes": ["The crystal lies 71 meV per atom above another structure of this formula, one from OQMD in space group P4/mmm too but with its atoms arranged differently. That structure has a formation energy of −0.519 eV per atom and 16.3 Å³ per atom, and is listed with 4 atoms in its primitive cell. On its own mesh of k-points, that structure's gap is zero in r²SCAN."]}, "run_times": {"relaxation_and_ground_state": ["The learned potential PET-MAD, first guess at the structure, which DFT may not use (4 atoms): 12 s on 4 vCPUs (AMD EPYC).", "Our DFT code, r²SCAN single point, 15 runs: from 6 s (4 atoms, 128 k-points, spin-polarised) to 31 s (8 atoms, 384 k-points, spin-polarised, light settings) on 4 vCPUs (Intel Xeon), summing to 4.9 min.", "Our DFT code, r²SCAN single point, 3 runs (spin-polarised): from 30 s (16 atoms, 768 k-points) to 39 s (16 atoms, 192 k-points, light settings) on 16 vCPUs, summing to 1.7 min.", "Our DFT code, r²SCAN relaxation, 2 runs (4 atoms, 588 k-points, spin-polarised): 25 s (6 steps) and 33 s (5 steps) on 4 vCPUs (Intel Xeon).", "Our DFT code, r²SCAN relaxation, 6 runs (spin-polarised): from 15 s (8 atoms, 1,536 k-points, 4 steps) to 5.2 min (16 atoms, 768 k-points, 6 steps) on 16 vCPUs, summing to 7.1 min.", "Our DFT code, r²SCAN single point, 2 runs (8 atoms, 384 k-points, spin-polarised, light settings): 56 to 63 s each on 4 vCPUs (Intel Xeon).", "Our DFT code, r²SCAN single point with band energies (8 atoms, 1,536 k-points, bands at 175 k-points, spin-polarised): 28 s on 16 vCPUs (Intel Xeon).", "Our DFT code, r²SCAN single point with density of states (8 atoms, 162 k-points, 1,296-point k-mesh for the density of states, spin-polarised): 23 s on 16 vCPUs (Intel Xeon).", "Our DFT code, r²SCAN+SOC single point with density of states (8 atoms, 162 k-points, 1,296-point k-mesh for the density of states): 19 s on 16 vCPUs (AMD EPYC).", "Together these used 3.2 vCPU-hours."]}}